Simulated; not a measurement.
{"material": "amorphous Zr₅₁Hf₂₆Ta₂₃ oxide", "family": "amorphous high-κ oxides", "design": {"base": "Zr", "second": "Ta", "second_percent": 23, "third": "Hf", "third_percent": 26, "fourth": null, "fourth_percent": 0, "nitrogen": 0}, "nominal_atomic_percent": {"Hf": 8.35, "O": 67.9, "Ta": 7.38, "Zr": 16.37}, "method": "One cell of this glass, which learned potentials quenched from the melt and DFT then relaxed. One cell's values scatter about the glass's. Springs kept the hot anions from pairing. So fast a quench leaves more disorder than a real glass has, and the composition may really crystallise or unmix. VASP then calculated the cells in r²SCAN+rVV10 at one k-point, without spin. A cell counts as relaxed if no force is over 0.15 eV/Å. A learned potential proposes how the ions follow a strain or a field, and directions in which it slides are pinned. That can leave one cell's modulus a fifth too high. The moduli are Voigt's averages, an upper bound. Neighbours are counted within 1.32 times the cation's usual distance to its three nearest anions, and their means are over the cations. The mean bond length averages each kind of bond's median. The formation energy is from the elements' crystals and molecules, whose runs had their own cutoff and k-meshes, with no correction. The electrons' responses are plain r²SCAN's. The spectrum is of independent electrons on a finer mesh, with the empty bands raised by HSE06's shift. Tauc's line is fitted where α is 30,000 to 200,000 per cm, and no gap is given where it ends well below the cells' lowest transitions. The index is at 633 nm, from ε∞ in a finite field, with that spectrum's dispersion.", "check_against_measurements": {"summary": "Against measurements on dense films and bulk glasses of oxides and oxynitrides, this method's mean error, and its root-mean-square error in a change, were: density 1% low and 5% (45 cases); Young's modulus 18% low and 21% (29 cases); index 1% high and 3% (34 cases); dielectric constant κ 3% low and 37% (76 cases); Tauc gap 13% low and 23% (31 cases, and 1 with no value). Over amorphous materials of all sorts, they were 1% high and 2% for 50 bond lengths, and 1% high and 13% for 53 coordination numbers. No formation energy or thermal conductivity was compared.", "properties": {"density": {"bar": "met", "least_change_taken_as_resolved": "12%"}, "Young's modulus": {"bar": "missed, with an error in a change of 21% (23% among films), against a bar of 11% and 64% for predicting no change", "least_change_taken_as_resolved": "26%"}, "refractive index": {"bar": "missed, with an error in a change of 4.1% among films, against a bar of 3.5% and 19% for predicting no change", "least_change_taken_as_resolved": "7%"}, "dielectric constant κ": {"bar": "missed, with an error in a change of 37% (45% among films), against a bar of 15% and 90% for predicting no change", "least_change_taken_as_resolved": "57%"}, "Tauc gap": {"bar": "missed, with an error in a change of 23%, against a bar of 9% and 39% for predicting no change", "least_change_taken_as_resolved": "26%"}, "mean bond length": {"bar": "missed, with an error in a change of 2.7% among films, against a bar of 2% and 22% for predicting no change", "least_change_taken_as_resolved": "4%"}, "mean coordination number": {"bar": "missed, with an error in a change of 13% (15% among films), against a bar of 10% and 69% for predicting no change", "least_change_taken_as_resolved": "17%"}}}, "known_limit": "In the comparison with measurements, five of nine films with much La or Zr had a calculated κ of 1.6 to 1.8 times the measured one, though two of LaLuO₃ had a third too little. So a rise in κ that comes from adding either may not be real.", "atoms_in_the_cell": {"Hf": 9, "O": 67, "Ta": 6, "Zr": 17}, "density_g_per_cm3": 7.147, "youngs_modulus_gpa": 140.461, "mean_coordination": 6.406, "mean_bond_length_angstrom": 2.101, "formation_energy_ev_per_atom": -3.559, "bulk_modulus_gpa": 115.808, "shear_modulus_gpa": 54.113, "failures": [], "structure_from_the_learned_potential": {"cubic_cell_side_angstrom": 10.758, "positions_angstrom": {"Hf": [[0.955, 9.414, 0.615], [3.775, 5.351, 3.327], [1.212, 0.915, 3.084], [3.894, 7.751, 10.415], [3.924, 0.933, 4.875], [8.661, 10.295, 1.942], [2.273, 4.137, 8.8], [3.396, 2.887, 1.39], [1.19, 5.944, 0.617]], "O": [[10.084, 6.699, 5.003], [6.655, 3.955, 0.732], [9.909, 8.674, 1.318], [9.084, 0.148, 6.265], [6.07, 5.852, 3.402], [10.443, 8.529, 7.007], [3.086, 7.309, 3.66], [2.092, 9.926, 2.346], [3.638, 0.846, 7.007], [10.48, 0.385, 1.585], [4.305, 9.539, 0.844], [4.749, 3.618, 2.692], [1.445, 2.356, 1.622], [0.973, 4.163, 10.386], [7.001, 0.356, 8.767], [9.15, 9.833, 9.396], [3.876, 9.551, 4.474], [7.39, 6.606, 0.219], [8.097, 7.543, 8.355], [1.344, 0.265, 10.376], [0.227, 8.109, 9.877], [7.366, 0.855, 1.095], [8.067, 4.323, 9.384], [1.908, 0.455, 5.006], [2.114, 9.218, 6.777], [9.535, 1.789, 9.534], [4.286, 2.849, 5.498], [10.525, 1.475, 4.426], [2.626, 8.993, 9.267], [9.83, 5.783, 7.424], [1.859, 6.642, 6.52], [5.974, 0.303, 6.061], [7.737, 6.024, 5.878], [0.357, 0.317, 7.793], [9.573, 3.372, 0.959], [4.897, 8.016, 6.806], [6.855, 3.714, 5.722], [2.256, 6.316, 9.474], [8.12, 0.328, 3.748], [6.378, 5.256, 7.78], [2.728, 4.93, 1.607], [10.709, 9.316, 4.052], [7.415, 9.134, 0.669], [9.5, 4.024, 5.283], [5.603, 0.837, 3.622], [8.08, 8.55, 3.152], [8.622, 2.361, 7.18], [3.116, 1.635, 3.166], [2.271, 7.832, 0.984], [4.444, 0.426, 9.283], [5.009, 6.248, 9.631], [4.631, 7.128, 1.567], [5.793, 2.799, 8.068], [4.398, 5.725, 5.381], [1.192, 3.979, 7.167], [9.868, 6.07, 0.033], [3.978, 4.534, 7.863], [1.931, 2.183, 9.124], [8.509, 5.931, 2.48], [0.529, 6.407, 2.406], [2.125, 4.726, 4.327], [5.521, 8.723, 9.526], [4.902, 1.527, 0.9], [7.667, 8.616, 5.87], [3.897, 3.66, 10.29], [7.813, 3.031, 3.43], [5.674, 8.879, 3.013]], "Ta": [[3.731, 8.796, 2.581], [5.068, 4.271, 6.352], [9.112, 0.54, 8.255], [8.489, 4.739, 0.438], [8.973, 7.391, 6.538], [5.475, 1.0, 7.772]], "Zr": [[6.737, 9.844, 4.517], [10.007, 7.584, 3.211], [3.323, 7.861, 5.68], [7.78, 4.944, 4.138], [6.305, 2.183, 2.296], [5.877, 10.564, 10.71], [6.719, 7.258, 2.056], [0.303, 10.27, 5.802], [8.78, 1.983, 5.109], [1.314, 7.796, 8.172], [8.315, 4.385, 7.296], [0.695, 5.044, 5.637], [5.666, 4.302, 9.627], [8.882, 7.957, 10.274], [0.346, 2.189, 10.682], [2.326, 0.248, 8.507], [6.08, 7.322, 8.199]]}}, "structure_relaxed_by_dft": {"cubic_cell_side_angstrom": 10.728, "positions_angstrom": {"Hf": [[0.989, 9.39, 0.519], [3.862, 5.362, 3.291], [1.197, 0.918, 3.055], [3.845, 7.683, 10.401], [3.912, 0.962, 4.846], [8.647, 10.277, 1.89], [2.269, 4.134, 8.749], [3.379, 2.874, 1.392], [1.181, 5.887, 0.664]], "O": [[9.905, 6.616, 4.924], [6.632, 3.928, 0.756], [9.926, 8.64, 1.304], [9.018, 0.135, 6.26], [6.094, 5.82, 3.398], [10.403, 8.516, 6.923], [3.061, 7.284, 3.656], [2.059, 9.892, 2.312], [3.639, 0.885, 6.975], [10.466, 0.379, 1.532], [4.268, 9.488, 0.856], [4.749, 3.591, 2.678], [1.41, 2.399, 1.644], [0.974, 4.151, 10.34], [6.986, 0.329, 8.75], [9.157, 9.858, 9.492], [3.84, 9.544, 4.46], [7.342, 6.581, 0.185], [8.059, 7.583, 8.337], [1.457, 0.343, 10.39], [0.182, 8.082, 9.798], [7.352, 0.858, 1.055], [8.062, 4.312, 9.392], [1.909, 0.484, 4.982], [2.121, 9.235, 6.821], [9.495, 1.823, 9.519], [4.33, 2.872, 5.441], [10.468, 1.428, 4.426], [2.528, 8.978, 9.351], [9.801, 5.828, 7.436], [1.815, 6.663, 6.441], [5.975, 0.311, 6.021], [7.664, 5.995, 5.929], [0.329, 0.296, 7.8], [9.561, 3.353, 0.992], [4.818, 8.022, 6.873], [6.903, 3.686, 5.722], [2.25, 6.303, 9.447], [8.114, 0.345, 3.688], [6.373, 5.223, 7.797], [2.754, 4.913, 1.596], [0.012, 9.252, 4.066], [7.378, 9.084, 0.684], [9.508, 3.995, 5.284], [5.592, 0.821, 3.596], [8.081, 8.527, 3.134], [8.61, 2.345, 7.183], [3.116, 1.597, 3.112], [2.219, 7.768, 1.008], [4.425, 0.383, 9.236], [4.972, 6.195, 9.619], [4.599, 7.071, 1.581], [5.786, 2.786, 8.042], [4.431, 5.757, 5.362], [1.181, 4.015, 7.105], [9.845, 6.047, 0.053], [3.976, 4.528, 7.812], [1.886, 2.191, 8.996], [8.478, 5.91, 2.416], [0.507, 6.254, 2.471], [2.205, 4.691, 4.304], [5.471, 8.664, 9.532], [4.892, 1.512, 0.884], [7.567, 8.575, 5.866], [3.869, 3.615, 10.239], [7.792, 3.067, 3.429], [5.646, 8.829, 3.021]], "Ta": [[3.688, 8.776, 2.59], [5.105, 4.286, 6.322], [9.085, 0.542, 8.262], [8.469, 4.722, 0.495], [8.917, 7.386, 6.514], [5.469, 0.987, 7.733]], "Zr": [[6.732, 9.822, 4.476], [10.019, 7.582, 3.165], [3.309, 7.867, 5.668], [7.874, 4.977, 4.162], [6.316, 2.186, 2.278], [5.828, 10.519, 10.689], [6.695, 7.238, 2.036], [0.283, 10.294, 5.785], [8.713, 1.99, 5.104], [1.277, 7.772, 8.134], [8.322, 4.371, 7.33], [0.733, 5.035, 5.54], [5.65, 4.266, 9.615], [8.846, 7.922, 10.246], [0.361, 2.19, 10.642], [2.347, 0.251, 8.474], [6.05, 7.287, 8.198]]}}, "run_times": ["melt and quench on the learned potential PET-MAD-S 1.6 (with VASP's single points, to correct its pressure), 6 runs (99 to 100 atoms): 6,389 to 7,839 s each on 4 vCPUs (AMD EPYC).", "r²SCAN+rVV10 relaxation in VASP, 6 runs (99 to 100 atoms): 456 to 2,098 s each on 16 vCPUs (AMD EPYC).", "r²SCAN response to a field in VASP, 4 runs (99 to 100 atoms): 1,961 to 2,355 s each on 16 vCPUs (AMD EPYC).", "r²SCAN+rVV10 force constants in VASP, 4 runs (99 to 100 atoms): 491 to 832 s each on 16 vCPUs (AMD EPYC, Intel Xeon).", "r²SCAN+rVV10 elastic constants in VASP, with no result: 1,057 s on 16 vCPUs (AMD EPYC).", "HSE06 levels in VASP, 4 runs (99 to 100 atoms): 148 to 359 s each on 16 vCPUs (AMD EPYC).", "r²SCAN optical spectrum in VASP, 4 runs (99 to 100 atoms): 478 to 1,017 s each on 16 vCPUs (AMD EPYC).", "r²SCAN+rVV10 elastic constants in VASP, 5 runs (99 to 100 atoms): 684 to 1,179 s each on 16 vCPUs (AMD EPYC, Intel Xeon)."]}